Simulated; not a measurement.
{"formula": "C8H9IO2", "space_group": "Cmc2_1", "property": "spin–orbit splittings at the band edges", "method": {"name": "r²SCAN with spin–orbit coupling", "program": "dft", "known_error": "In our tests on 11 semiconductors with no atom heavier than tellurium, r²SCAN's split-off energies were typically 5% under the measured ones (in Carrier and Wei, arXiv:cond-mat/0403409), while its gaps are usually too narrow, and its spin splittings have had only one test against measurement (Sakano et al., arXiv:1205.3005)."}, "notes": ["The bands, and so the gap, were made self-consistent with spin–orbit coupling, with no atom moved.", "Coordinates of k are in the reciprocal axes of the conventional cell.", "The remaining notes are on the crystal's structure and ground state.", "In a crystal of molecules, the gap in r²SCAN+rVV10 was typically 35 to 45% narrower than by G₀W₀ in our tests."], "structure": {"cell": {"a": 12.228, "b": 8.505, "c": 8.248}, "sites": [["C", "4a", 0, 0.0546, 0], ["C", "4a", 0, 0.2913, 0.2306], ["C", "8b", 0.0991, 0.1129, 0.0556], ["C", "8b", 0.0996, 0.2327, 0.1718], ["C", "8b", 0.2069, 0.2611, 0.669], ["H", "4a", 0, 0.0381, 0.4098], ["H", "8b", 0.1429, 0.1951, 0.7302], ["H", "8b", 0.1752, 0.0666, 0.0087], ["H", "8b", 0.2021, 0.2421, 0.5383], ["H", "8b", 0.1975, 0.3862, 0.6957], ["O", "8b", 0.1919, 0.2972, 0.2322], ["I", "4a", 0, 0.4639, 0.4115]], "relaxed_in": "r²SCAN+rVV10", "starting_structure": "a measured one from the Crystallography Open Database"}, "values": {"r²SCAN_gap_without_the_coupling_eV": 3.75, "r²SCAN_gap_with_the_coupling_eV": 3.7, "valence_top_at": "near k = (0.92, 0, 0)", "conduction_bottom_at": "Γ", "valence_spin_splitting_meV": 14, "valence_spin_splitting_coefficient_α_eV_Å": 0.17, "conduction_spin_splitting_meV": 0, "conduction_spin_splitting_coefficient_α_eV_Å": 0.06}, "ground_state": {"method": "r²SCAN+rVV10", "program": "dft", "energy_above_hull_meV_per_atom": 241, "magnetic_order": "none"}, "notes_on_the_results": {"notes": ["Without the coupling, neither edge is a threefold level that lies clear of the other bands, so no split-off energy is given.", "Spins at the valence edge: the band's two branches lie 14 meV apart. The edge lies 0.043 Å⁻¹ from the zone-boundary point k = (1, 0, 0), where time reversal makes them meet, and 4.3 meV higher than the band there. Near that point they part by 2αk, with a linear coefficient α of 0.17 eV Å along [1 0 0] and next to nothing across it. The spins keep mostly to one axis, along [0 1 0]. Their component along it makes up 97% of their squared length, with each direction of k weighted by its splitting squared. Rashba's pattern makes up 32% of the spins' squared length, with the same weights.", "Spins at the conduction edge: the band's two branches lie within 1 meV of each other. Near Γ they part by 2αk, with a linear coefficient α of 0.06 eV Å along [0 1 0] and next to nothing across it. The spins keep mostly to one axis, along [1 0 0]. Their component along it makes up 100% of their squared length, with each direction of k weighted by its splitting squared. Rashba's pattern makes up 51% of the spins' squared length, with the same weights.", "The remaining notes are on the crystal's structure and ground state.", "Its volume ends 7% smaller than in the measured structure from which it began. The calculation leaves out thermal and zero-point expansion."]}, "run_times": {"this_property": ["r²SCAN single point (40 atoms, 3×3×3 k-mesh): 25 s on 4 vCPUs (Intel Xeon).", "r²SCAN single point (40 atoms, 90 k-points): 10 s on 16 vCPUs (AMD EPYC).", "r²SCAN single point with band energies, 2 runs (40 atoms, 3×3×3 k-mesh): 5 s (bands at 8 k-points) and 16 s (bands at 33 k-points) on 16 vCPUs.", "r²SCAN+SOC single point with band energies (40 atoms, 3×3×3 k-mesh, with a search for the band edges over many further k-points): 2.2 min on 16 vCPUs (Intel Xeon).", "Together these used 45 vCPU-minutes."]}}